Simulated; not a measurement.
{"formula": "MnCoRuSb", "space_group": "F-43m", "property": "magnetic moments under pressure", "method": {"name": "r²SCAN, from cells of slightly less and more volume with the shape and atoms relaxed, at 0 K", "program": "dft", "known_error": "In our tests of r²SCAN on three strongly magnetic metals, the net moment's fall with pressure was within 12% of the measured one in two of them, but three times too small in YFe₂, and in 29 crystals whose d ln m/d ln V was 1 or more, another meta-GGA found no magnetic order in half, and typically differed by a factor of two in the rest."}, "notes": ["The values leave out spin–orbit coupling.", "The remaining notes are on the crystal's structure and ground state.", "r²SCAN puts the magnetic metals Cr, Fe and Co too low in energy beside many of their compounds, so one that has been made can seem unstable, most of all where that element is among its competing phases.", "r²SCAN can give a metal moments that are too large, or that the real one lacks, and can choose the wrong order."], "values": {"log_moment_slope_with_log_volume": 0.39, "hydrostatic_bulk_modulus_GPa": 186}, "structure": {"cell": {"a": 6.114}, "sites": [["Mn", "4a", 0, 0, 0], ["Co", "4c", 0.25, 0.25, 0.25], ["Ru", "4d", 0.75, 0.75, 0.75], ["Sb", "4b", 0.5, 0.5, 0.5]], "relaxed_in": "r²SCAN", "starting_structure": "a calculated one from the Open Quantum Materials Database"}, "ground_state": {"method": "r²SCAN", "program": "dft", "energy_above_hull_meV_per_atom": 43, "magnetic_order": "ferromagnetic"}, "notes_on_the_results": {"notes": ["With 2% less and more volume (steps of 0.02 in ln V), and the shape and atoms relaxed, in the same magnetic order, the pressure changes by +3.92 and −3.53 GPa, which is a bulk modulus of 186 GPa.", "The integral of the spin density's size, which is 1.42 μB per atom, changes by −0.74% when squeezed and by +0.81% when stretched, so d ln m/d ln V is 0.39. The net moment changes by −0.006 and +0.008 μB per formula unit."]}, "run_times": {"this_property": ["r²SCAN relaxation in a fixed cell, 3 runs (4 atoms, 15×15×15 k-mesh, spin-polarised, 1 step): 11 to 19 s each on 16 vCPUs (Intel Xeon), summing to 43 s."]}}